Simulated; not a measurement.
{"formula": "K3LiIrO4", "space_group": "C2/c", "property": "lattice thermal conductivity", "of": {"temperature_K": 300}, "method": {"name": "the phonons' Boltzmann equation with three-phonon, four-phonon and isotope scattering but none by spins, and wave-like tunnelling between branches, on forces from r²SCAN", "program": "The DFT code, phono3py 4.13 and FourPhonon 1.3, with our own scripts for the force constants", "known_error": "In our test of r²SCAN near 300 K on 7 crystals with such strongly damped phonons, it was typically a factor of 1.4 from the measured value, and mostly too low. None of those was a metal or a magnet, or held hydrogen."}, "notes": ["The crystal is taken as perfectly ordered, and any mixing of its elements on one kind of site, as in a solid solution, would usually lower the conductivity, and greatly if their masses differ widely.", "The conductivity is a mean over directions, for the perfect lattice as it is at 0 K, whether or not that survives to this temperature.", "The force constants were fitted to the forces in 40 randomly displaced supercells, with Born charges found by perturbation theory with PBEsol+U, on the crystal as relaxed in that, with a U of 2.5 eV on Ir.", "The forces are those of the antiferromagnetic state that was calculated, at 0 K. Heat that the spins carry is left out, and so is their scattering of phonons. That scattering would lower the lattice's part, above all where the spins are disordered. In our test at 300 K, MnF₂, MnO and MnTe, and NiO and Fe₂O₃ with a U, came out at 0.7 to 1.4 times their measured conductivities, but Cr₂O₃ at 3.4 times.", "The strongest bonds set the cubic forces' share, which says little of a loosely held atom.", "The carriers' medians are weighted by the heat that each mode carries, and that of the free path needn't be the product of the other two. These medians follow whichever modes still carry the heat, so more scattering can raise them.", "The carriers' speed along a direction is only its part that way, and the figures that name no direction are of the mean.", "Branches are counted from the lowest at each wavevector.", "The phonons' mesh has 350 wavevectors, and a listed mode's share of the heat is that of all its equivalent wavevectors together. The modes nearest Γ also stand for the longer waves that the mesh misses, so their shares, and those of the lowest frequencies, depend on the mesh. The four-phonon rates are sampled at random, so the lifetime and share of a mode that is scattered mostly that way can be far off.", "Tunnelling between branches is in the conductivity, and is left out of the shares of the heat and of the medians.", "An element's sites are numbered in the order in which the structure lists them.", "The heat capacity and the diffusivity too are the vibrations' alone.", "Wavevectors q are in the reciprocal axes of the conventional cell.", "The values leave out spin–orbit coupling.", "The remaining notes are on the crystal's structure and ground state.", "With spin–orbit coupling a gap in r²SCAN is usually too narrow, so it needn't be nearer the real one than the gap without.", "The magnetic orders were compared without spin–orbit coupling, which is strong on Ir, and can change which is lowest.", "r²SCAN can choose the wrong magnetic order, or give one to a crystal that really has none."], "caution": "Some of these results are doubtful; see the notes after them.", "structure": {"cell": {"a": 10.671, "b": 9.657, "c": 5.876, "beta": 104.23}, "sites": [["K", "4e", 0, 0.0953, 0.25], ["K", "8f", 0.1545, 0.4111, 0.4751], ["Li", "4e", 0, 0.7691, 0.25], ["Ir", "4c", 0.25, 0.25, 0], ["O", "8f", 0.0886, 0.3237, 0.0296], ["O", "8f", 0.1575, 0.1381, 0.7436]], "relaxed_in": "r²SCAN", "starting_structure": "a calculated one from the Materials Project"}, "values": {"conductivity_W_per_m_K": 1.5, "conductivity_by_axis_W_per_m_K": {"a": 2.0, "b": 1.0, "c": 1.5}, "principal_conductivities_W_per_m_K": [1.0, 1.4, 2.2], "isotopically_pure_conductivity_W_per_m_K": 1.6, "conductivity_in_100_nm_grains_W_per_m_K": 1.4, "conductivity_by_axis_within_one_100_nm_grain_W_per_m_K": {"a": 1.8, "b": 0.9, "c": 1.3}, "frequency_below_which_heat_is_carried_in_100_nm_grains_cm-1": {"50%": 52, "90%": 237}, "percent_of_heat_by_the_lowest_three_branches_in_100_nm_grains": 63, "lattice_thermal_diffusivity_mm2_per_s": 0.74, "isochoric_heat_capacity_MJ_per_m3_K": 2.09, "heat_carriers": {"median_free_path_nm": 9.7, "median_speed_km_per_s": 2.3, "median_lifetime_ps": 3.9, "percent_of_heat_capacity_that_carries_half_the_heat": 1.2}, "heat_carriers_along_the_best_direction": {"median_speed_km_per_s": 2.0, "median_lifetime_ps": 2.7, "percent_of_heat_capacity_that_carries_half_the_heat": 1.1}, "heat_carriers_along_the_worst_direction": {"median_speed_km_per_s": 1.7, "median_lifetime_ps": 4.6, "percent_of_heat_capacity_that_carries_half_the_heat": 0.4}, "frequency_below_which_heat_is_carried_cm-1": {"50%": 46, "90%": 203}, "percent_of_heat_by_frequency_cm-1": {"0 to 50": 55, "50 to 100": 26, "100 to 150": 7, "150 to 200": 3, "200 to 250": 3, "250 to 300": 2, "300 to 350": 0, "over 350": 5}, "percent_of_heat_by_branch": {"1": 21, "2": 28, "3": 20, "4": 3, "5": 3, "6": 2, "7 to 54": 24}, "modes_that_carry_the_most_heat": [{"branch": 2, "at": "q = (0, 0, 1/7)", "equivalent_wavevectors": 2, "frequency_cm-1": 22, "speed_km_per_s": 2.7, "lifetime_ps": 41, "percent_of_heat": 4.2}, {"branch": 2, "at": "q = (1/5, 1/5, 0)", "equivalent_wavevectors": 4, "frequency_cm-1": 27, "speed_km_per_s": 2.8, "lifetime_ps": 16, "percent_of_heat": 2.5}, {"branch": 2, "at": "q = (0, 1/5, 1/7)", "equivalent_wavevectors": 4, "frequency_cm-1": 26, "speed_km_per_s": 3.4, "lifetime_ps": 9.5, "percent_of_heat": 2.3}, {"branch": 3, "at": "q = (0, 1/5, 0)", "equivalent_wavevectors": 2, "frequency_cm-1": 27, "speed_km_per_s": 3.9, "lifetime_ps": 12, "percent_of_heat": 2.0}, {"branch": 3, "at": "q = (1/5, 0, 0)", "equivalent_wavevectors": 2, "frequency_cm-1": 33, "speed_km_per_s": 5.0, "lifetime_ps": 7.5, "percent_of_heat": 1.9}, {"branch": 3, "at": "q = (1/5, 0, −1/7)", "equivalent_wavevectors": 2, "frequency_cm-1": 35, "speed_km_per_s": 3.8, "lifetime_ps": 10, "percent_of_heat": 1.8}, {"branch": 3, "at": "q = (0, 1/5, 1/7)", "equivalent_wavevectors": 4, "frequency_cm-1": 40, "speed_km_per_s": 3.6, "lifetime_ps": 5.7, "percent_of_heat": 1.6}, {"branch": 3, "at": "q = (1/5, 1/5, 0)", "equivalent_wavevectors": 4, "frequency_cm-1": 36, "speed_km_per_s": 4.1, "lifetime_ps": 4.6, "percent_of_heat": 1.5}], "heat_capacity_weighted_anharmonic_linewidth_percent_of_frequency": 4.5, "cubic_forces_at_classical_thermal_displacements_percent_of_harmonic": 23, "four_phonon_percent_of_heat_carrying_phonons_scattering": 21, "tunnelling_percent_of_conductivity": 20}, "ground_state": {"method": "r²SCAN", "program": "dft", "energy_above_hull_meV_per_atom": 0, "magnetic_order": "antiferromagnetic"}, "notes_on_the_results": {"notes": ["The direction of the lowest principal value lies along b.", "The conductivity would be 24% higher without four-phonon scattering, and unchanged in the relaxation-time approximation.", "Our own correction for the longest sound waves, which phono3py's mesh samples poorly, gives 11% of the conductivity.", "The grains' walls are taken to scatter every phonon. The conductivity in grains includes 0.32 W/(m K) of tunnelling, which was calculated again with the walls' scattering added to the modes' widths. The values by axis within one grain include tunnelling.", "Tunnelling isn't calculated again for the mean values without four-phonon scattering and with one isotope of each element, but is held at 0.32 W/(m K).", "By the fitted force constants, the lowest optical mode at Γ is 61 cm⁻¹, with 79% of its kinetic energy on K (71% on K1) and 14% on Ir; and the lowest mode of the waves that double the cell, at the zone-boundary point q = (1, 0, 0), is 28 cm⁻¹, with 57% of its kinetic energy on Ir, 22% on K (18% on K2) and 19% on O (11% on O2). Under 40 cm⁻¹ the fit can be off by tens of cm⁻¹, and can hide a weak instability. A mode can be low because its atoms are heavy, so these shares needn't show which atom is held most loosely.", "At 300 K its phonons are strongly damped. Heat then also shifts their frequencies, which is left out, and can change the value by a third or more.", "A separate calculation of its harmonic spectrum, by frozen waves, found no imaginary mode at its own wavevectors.", "The remaining notes are on the crystal's structure and ground state.", "The ground state's band edges weren't searched for again with spin–orbit coupling, so its gap with that may be too wide.", "Without a U, the gap in r²SCAN of a compound with moments on an open d shell can be several times too narrow."]}, "run_times": {"this_property": ["Drawing of randomly displaced supercells: 3 s on 4 vCPUs (AMD EPYC).", "r²SCAN single point, 44 runs (spin-polarised): from 43 s (144 atoms, 4 k-points) to 3.5 min (180 atoms, 2×2×2 k-mesh) on 16 vCPUs, summing to 61 min.", "PBEsol+U single point, 3 runs (36 atoms, spin-polarised): from 11 s (20 k-points) to 21 s (72 k-points) on 16 vCPUs (AMD EPYC), summing to 46 s.", "PBEsol+U search for the lowest filling of the orbitals (36 atoms, 6 k-points, spin-polarised, light settings): 13 s on 4 vCPUs (AMD EPYC).", "PBEsol+U relaxation (36 atoms, 20 k-points, spin-polarised, 5 steps): 19 s on 16 vCPUs (AMD EPYC).", "PBEsol+U single point with band energies, 2 runs (36 atoms, 72 k-points, spin-polarised): 38 s (bands at 26 k-points) and 65 s (bands at 70 k-points) on 16 vCPUs (AMD EPYC).", "PBEsol+U DFPT permittivity and Born charges with their ground state (36 atoms, 54 k-points, further k-points of its own for the field's response, spin-polarised): 1.9 min on 16 vCPUs (AMD EPYC).", "phono3py and FourPhonon, phonon Boltzmann transport with three-phonon scattering and randomly sampled four-phonon processes, after a fit of force constants to given forces (18 atoms, 350 three-phonon q-points): 3.2 min on 16 vCPUs (AMD EPYC).", "Together these used 18 vCPU-hours."]}}